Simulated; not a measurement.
{"formula": "Ba3Al2Sb4", "space_group": "C2/m", "property": "optical response and colour of a metal", "method": {"name": "r²SCAN+rVV10", "program": "dft", "known_error": "In our tests on 21 metals, its reflectance near 633 nm missed the measured one by 4 percentage points in the median, but by 19 to 28 in copper, TiN and AuAl₂, and in an earlier test by 38 in VN."}, "notes": ["The spectrum is that of independent particles, without local fields or spin–orbit coupling. The free electrons' damping isn't calculated, but taken as 0.1 eV. The transitions between bands are smeared by 0.1 eV, and their lifetimes, which would smooth peaks and dips, are left out.", "A reflectance is a flat surface's at normal incidence, and the colour is that of its mirror reflection in daylight. They and ε are means over polarisations. The film is free-standing and has that mean ε, and the sunlight is AM1.5G. The sphere is far smaller than the wavelength, and a value for a range is a mean over photon energy."], "caution": "The crystal's structure or ground state is in some doubt; see the notes after the results.", "structure": {"cell": {"a": 17.537, "b": 4.533, "c": 8.414, "beta": 110.6}, "sites": [["Ba", "2a", 0, 0, 0], ["Ba", "4i", 0.1274, 0, 0.5461], ["Al", "4i", 0.3287, 0, 0.0253], ["Sb", "4i", 0.2142, 0, 0.1854], ["Sb", "4i", 0.471, 0, 0.2774]], "relaxed_in": "r²SCAN+rVV10", "starting_structure": "a calculated one from the Open Quantum Materials Database"}, "values": {"unscreened_plasma_energy_of_free_electrons_eV": null, "polarisation_of_plasmon_and_onset": "none, as they are those of the mean ε", "lowest_plasmon_eV": null, "interband_onset_eV": null, "reflectance_percent": {"450 nm": 41, "550 nm": 39, "633 nm": 39, "650 nm": 39}, "permittivity_at_633_nm": {"ε1": 14, "ε2": 8.8}, "interband_ε2": {"0.5 eV": 2.1, "0.75 eV": 1.5, "1 eV": 1.9, "1.25 eV": 4.0, "1.5 eV": 5.7, "2 eV": 9.1, "3 eV": 14, "5 eV": 9.1}, "colour_CIELAB": {"L*": 69, "a*": 1, "b*": -2, "C*": 3}, "sunlight_absorbed_by_an_opaque_piece_percent": 63, "daylight_through_a_10_nm_film_percent": 36, "width_of_hyperbolic_range_eV": 0.0, "absorption_of_a_small_sphere_in_water_um2_per_um3": {"400 to 700 nm": 8.1, "700 to 1350 nm": 1.7}, "mean_interband_ε2_from_800_to_2500_nm": 2.9}, "ground_state": {"method": "r²SCAN+rVV10", "program": "dft", "energy_above_hull_meV_per_atom": 43, "magnetic_order": "none"}, "notes_on_the_results": {"notes": ["In this method it is a semimetal, whose few free carriers depend on how the Fermi level is smeared. Their plasma energy comes out about 0.5 eV (0.7 along b, 0.6 nearly perpendicular to the ab plane and 0.3 at 6° from a), which is too rough to count as a value, and the plasmon gets none either.", "Up to 8 eV, the mean ε₂ of the transitions between bands has a local peak of 15 at 3.3 eV. It is already over 1 at 0.3 eV, the lowest energy that is looked at, so no onset is given.", "At 633 nm, depending on the polarisation, the reflectance runs from 35 to 42%, a contrast of 7 points.", "The absorption of a small sphere of it in water has no strong, clear peak between 0.5 and 5 eV, but rises to 59 μm² per μm³ by 5 eV. The sphere's plasmon needs ε₁ near −3.5 and a small ε₂.", "From 3.90 eV to 4.52 eV, ε₁ is negative for one polarisation and positive for another. But to count as hyperbolic it has to be larger in size than ε₂ in both, and no such range is 0.05 eV wide. Within that stretch it comes nearest at 4.28 eV, where ε is −2.3 + 12i at 36° from c and 2.7 + 14i at 15° from a.", "The remaining notes are on the crystal's structure and ground state.", "Another structure of this formula, one built by analogy with a form of Ba₃Al₂As₄, in space group Pnma, lies 40 meV per atom below the crystal.", "The ground state's bands, in r²SCAN+rVV10, touch or overlap only slightly, and that functional can close a real gap."]}, "run_times": {"this_property": ["r²SCAN+rVV10 single point with independent-particle optics (9 atoms, 200 k-points, 100-point k-mesh for the optics, 148 bands, k·p interpolation between the k-points): 86 s on 16 vCPUs (Intel Xeon)."]}}